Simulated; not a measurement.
{"formula": "I", "space_group": "Cmce", "property": "the electronic and static permittivities, Born charges and optical vibrations at Γ", "method": {"name": "the dielectric response, starting from the crystal as relaxed in r²SCAN+rVV10", "program": "our DFT code", "run_in": "r²SCAN+rVV10", "as_run": ["Our DFT code calculated the response to a field by perturbation theory in r²SCAN, and the vibrations at Γ from displacements in r²SCAN+rVV10, for the relaxed crystal."], "by_quantity": ["birefringence: r²SCAN, of the electrons alone, at long wavelengths; in size", "electronic permittivity: r²SCAN", "refractive index: r²SCAN, of the electrons alone, at long wavelengths"], "in_general": "Perturbation theory gives the electronic permittivity and, except in most magnets, the Born charges. Where it can't take the ground state's functional, another stands in. Harmonic vibrations give the ions' part. Against measurements, r²SCAN's electronic permittivity was typically 5% off (HSE06's 2%), at worst 31% high or 66% low, and the top frequency 3%. Across 120 crystals, r²SCAN's static permittivity was typically 4% off below 20, and 21% above. Our DFT code gives the electrons' response and force constants. A repeat uses VASP. Our own scripts take slopes where runs give only forces or Berry phases, impose symmetry and sum rules, find the modes, and apply Gonze and Lee's formulas.", "caveats": ["In our tests r²SCAN's ε∞ was 7% above measurement in GaAs, but 29% in Cu₂O, whose band edge has d states."]}, "notes": ["Our DFT code calculated the response to a field by perturbation theory in r²SCAN, and the vibrations at Γ from displacements in r²SCAN+rVV10, for the relaxed crystal."], "caution": "Some of these results are doubtful; see the notes after them.", "values": {"electronic_permittivity": "10.81 (in r²SCAN)", "static_permittivity": null, "refractive_index": "3.289 (in r²SCAN)", "birefringence": "2.64 (in r²SCAN)", "lowest_optical_vibration_at_Γ_in_cm⁻¹": -34, "highest_vibration_at_Γ_without_the_longitudinal_shift_in_cm⁻¹": 174, "highest_vibration_at_Γ_with_the_longitudinal_shift_in_cm⁻¹": 174}, "structure": {"cell": {"a": 7.337, "b": 4.545, "c": 9.757}, "sites": [["I", "8f", 0, 0.1622, 0.1207]], "relaxed_in": "r²SCAN+rVV10", "starting_structure": "a measured one from the Crystallography Open Database"}, "notes_on_the_results": {"notes": ["Electronic permittivity ε∞, with the ions held: 3.23 along a, 9.53 along b and 19.68 along c, with a mean of 10.81. Well below the gap and above the vibrations, the mean gives a refractive index of 3.289, and the birefringence is 2.640. In r²SCAN, whose gaps are usually too narrow, the least direct gap is only 1.33 eV, so the index and the figures that follow from it may be too large. In our tests r²SCAN's ε∞ was 7% above measurement in GaAs, but 29% in Cu₂O, whose band edge has d states.", "Born charges in e, as means over directions: I 0.00 (principal values −2.31, 0.00 and +2.31).", "The static permittivity is too unsure to count as a result. A vibration at Γ is imaginary, at 34i cm⁻¹, so in r²SCAN+rVV10 the crystal would distort, unless zero-point motion or heat holds it. The ions' response holds only at a minimum. Moving the atoms along the vibration at 34i cm⁻¹ would lower the space group to Cmc2_1. From the electrons and the real vibrations alone, the static permittivity would be 3.23 along a, 15.2 along b and 19.7 along c, with a mean of 12.7.", "Optical vibrations at Γ, without the longitudinal shift, in cm⁻¹: 34i*, 33, 40, 63, 67*, 82, 92, 160, 174. Those marked * are infrared-active. With the field that a long polar wave brings, the polar vibrations reach 84 cm⁻¹ at most, so the highest frequency is still the 174 of one that isn't polar."], "on_the_method": {"caveats": ["In r²SCAN, whose gaps are usually too narrow, the least direct gap is only 1.33 eV, so the index and the figures that follow from it may be too large.", "The static permittivity is too unsure to count as a result. A vibration at Γ is imaginary, at 34i cm⁻¹, so in r²SCAN+rVV10 the crystal would distort, unless zero-point motion or heat holds it."]}}, "run_times": {"this_calculation": ["Our DFT code, r²SCAN+rVV10 finite-difference Γ-point phonons with their ground state, 2 runs (4 atoms): 55 s (576 k-points) and 64 s (180 k-points) on 16 vCPUs (AMD EPYC).", "Our DFT code, r²SCAN DFPT permittivity and Born charges with their ground state (4 atoms, 180 k-points, 320-point k-mesh for the field's response in a reduced basis): 93 s on 16 vCPUs (AMD EPYC).", "Together these used 57 vCPU-minutes."]}}